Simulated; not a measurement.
{"what": "The least recoil energy that knocks ZrF off a surface, as in sputtering and in the ion step of plasma atomic layer etching", "surface": "fluorinated monoclinic ZrO₂(-111), with 18.0 F per nm²", "kick": "It's given to the group ZrF, led by its Zr, with ligands that it shared with its neighbours, along the outward normal. All its atoms get the same velocity, whereas a real collision usually hits one. Of a recoil of the Zr alone, only 83% would be the motion of the group as a whole, so its threshold could be quite different.", "series": "Other records change the material, its ending, the modifier, its coverage, the kicked atoms or the angle.", "method": "Born–Oppenheimer molecular dynamics in plane-wave PAW DFT, with r²SCAN in VASP, a cutoff of 400 eV and no dipole correction. It has Γ alone, Gaussian smearing of 0.08 eV, whose free energy it follows, and the PAW files F, O and Zr_sv.", "search": "The kicked atoms are given one common velocity, and the rest start still, at 0 K. Velocity Verlet moves them on VASP's forces, with no thermostat and a time step that keeps each move under about 0.1 Å. As bonds stretch, the electrons are solved again from spin-polarised starts, and a lower state is taken. A trial near the threshold then goes back to about where that state became the lower. The energy that it still gains is added to the outward motion of the kicked atoms and their ligands. A trial ends once the leading atom has turned back, or has come clear, with whatever it carries, by 2.5 Å more than the covalent radii's sum and at least 4 Å, or by 0.8 Å less once it's over the whole slab and pulled by under 0.2 eV/Å. One that does neither in 1.6 ps or 700 steps, or that nears the slab's next image, counts as not leaving. One that is clear counts as leaving if it has energy to spare. That is its kinetic energy along the normal, less the binding that remains and the numerical drift of the total energy, of which a hot molecule, or one with atoms that weren't kicked, is charged only its rise's share. The binding comes from the slab and the fragment calculated apart, each neutral and as it stands. Kicks are tried until one that takes it off and one that doesn't lie within 6%. That assumes that a stronger kick never does less, which can fail where the atom runs into others or can take them with it. Where that seemed likely, a weaker kick was tried too.", "limits": "This is one site and one direction, and counts only the first flight. What leaves is taken to be neutral, and the electrons stay in their lowest state that was found. Their total spin is free to change, which a real flight may be too quick for, and would then cost more. There are no vibrations, which would spread the threshold, and no spin–orbit coupling, which would lower it for a heavy open-shell atom. It isn't the ion energy at which sputtering begins, since an ion passes on only part of its energy, and that has to be turned outwards.", "check_against_measurements": "Three thresholds in r²SCAN were checked against electron-beam damage. A threshold's largest part is the energy to free an atom, which was checked by 24 elements' cohesive energies, without zero-point or spin–orbit terms. In r²SCAN those are a mean of 0.36 eV (6%) off, and the differences between elements 0.51 eV (25%), of which 94% have the right sign. The three thresholds meet the marks that were set beforehand, and those differences miss theirs, of 20%. Neither check has a surface of this sort, so it's unchecked.", "slab": "Zr₃₆F₄₈O₄₈, over 133 Å². The slab was cut from the bulk crystal, with 3 trilayers, of which the lowest is held. Some of the top layer's O were each exchanged for two F, at places that were sought with the learned potential PET-MAD and ranked in r²SCAN+rVV10. That layer is an oxyfluoride, with about a quarter of the F below the surface. Its back has the same ending, which is held too. A search found a rearranged form of the unmodified surface that r²SCAN+rVV10 puts 1.83 eV a cell lower, which wasn't used. Its lattice is r²SCAN+rVV10's, from our DFT code. Its free atoms were relaxed in r²SCAN in VASP, to a largest force of 0.03 eV/Å.", "threshold_in_r²SCAN": {"eV": 17.0, "between_eV": [16.59, 17.5], "found": "as the middle of those two kicks, to within 2.7%", "the_Zr_leaves_just_above_it_as": "ZrF₂O", "note": "After a kick of 16.59 eV, ZrF₂O turns back, with any bonds to the slab stretched far or broken. It then still has 1.3 eV of sideways motion, and wasn't followed further, so it might bounce off, and a kick under this threshold remove it in the end."}, "the_kicked_atoms": {"about": "In r²SCAN, before the kick. Bonds are judged by distance, up to 1.25 times the covalent radii's sum, but none is counted between a compound's cations, and only one for an H on a non-metal. Bader's charges scatter by about 0.1 e between like atoms.", "kicked_mass_Da": 110.2, "depth_of_the_Zr_under_the_highest_atom_Å": 2.3, "bonds_to_the_rest_Å": {"Zr–O": [1.97, 2.0, 2.24], "Zr–F": [2.07, 2.15, 2.37], "F–Zr": [2.35]}, "bonds_within_the_group_Å": {"Zr–F": [2.02]}, "Bader_charges_e": {"the_kicked_Zr": 2.71, "the_whole_group": 1.99, "mean_of_the_atoms_that_hold_it": {"F": -0.78, "O": -1.29, "Zr": 2.77}}, "the_slab's_gap_on_these_k_points_eV": 4.7}, "frozen_removal_energy": {"about": "The energy to take the kicked atoms far away with every atom frozen, theirs and the slab's, as single points on the r²SCAN structure. The slab and the free atoms are each neutral, and each the lowest that a few starting spins led to. The other methods start from r²SCAN's electronic states, and only rVV10 has long-range dispersion. Nothing relaxes, so it's more than a desorption energy.", "eV": {"r²SCAN": 18.63, "r²SCAN+rVV10": 19.08, "PBEsol": 18.9, "RPBE": 16.36, "HSE06": 18.6}, "the_methods": "agree that it costs energy", "spread_eV": 2.72, "spread_%_of_r²SCAN's": 14.6, "moments_in_r²SCAN_μB": {"free ZrF": 3, "the slab that is left": 3.0}}, "trials_in_r²SCAN": [{"kick_eV": 15.61, "outcome": "the Zr turned back", "after_fs": 317, "steps_calculated": 135, "highest_rise_of_the_group's_centre_Å": 4.0, "drift_of_the_total_energy_%_of_the_kick": 4.7}, {"kick_eV": 16.59, "outcome": "the Zr turned back, while still moving fast sideways", "after_fs": 409, "steps_calculated": 163, "highest_rise_of_the_group's_centre_Å": 4.51, "drift_of_the_total_energy_%_of_the_kick": 4.9}, {"kick_eV": 17.5, "outcome": "ZrF₂O leaves", "after_fs": 378, "steps_calculated": 158, "highest_rise_of_the_group's_centre_Å": 6.63, "binding_that_remains_eV": 0.03, "spare_eV": 0.41, "drift_of_the_total_energy_%_of_the_kick": 4.0}, {"kick_eV": 19.62, "outcome": "ZrF₂O leaves", "after_fs": 176, "steps_calculated": 92, "highest_rise_of_the_group's_centre_Å": 5.41, "kinetic_energy_along_the_normal_eV": 3.34, "binding_that_remains_eV": 0.05, "spare_eV": 3.06, "drift_of_the_total_energy_%_of_the_kick": 1.8}, {"kick_eV": 26.38, "outcome": "ZrF₂O leaves", "after_fs": 133, "steps_calculated": 92, "highest_rise_of_the_group's_centre_Å": 5.63, "kinetic_energy_along_the_normal_eV": 7.88, "binding_that_remains_eV": 0.12, "spare_eV": 7.56, "drift_of_the_total_energy_%_of_the_kick": 1.1}], "the_slowest_flight_that_left": {"about": "In r²SCAN, after the kick of 17.5 eV. The rise, the kinetic energy and the pull are along the normal, for the centre of mass of the kicked atoms with any ligands that hung on them, less any that have broken away. Their moment is that within the PAW spheres, which hold only part of it.", "columns": ["fs", "rise_Å", "kinetic_energy_eV", "the_cell's_potential_energy_eV", "pull_back_eV_per_Å", "moment_μB"], "rows": [[9.58, 0.52, 15.61, 1.8, 5.26, 0.0], [20.17, 1.05, 12.94, 3.56, 4.74, 0.0], [31.73, 1.57, 10.61, 4.15, 4.26, 0.0], [43.32, 2.05, 8.57, 5.09, 4.35, 0.0], [56.1, 2.51, 6.49, 6.97, 4.58, 0.0], [73.77, 3.04, 3.91, 8.25, 4.9, 0.0], [94.34, 3.5, 2.26, 8.93, 1.66, 0.0], [121.93, 4.02, 1.77, 10.24, 1.13, 0.0], [156.41, 4.52, 0.68, 10.23, 1.68, 0.0], [216.1, 5.0, 0.22, 10.27, -0.17, 0.0], [278.72, 5.51, 0.44, 10.61, 0.11, 0.0], [326.72, 6.03, 0.83, 10.53, -0.04, 0.0], [365.72, 6.5, 0.73, 10.48, 1.33, 0.0]], "hardest_pull_eV_per_Å": 5.32, "at_a_rise_of_Å": 0.61, "as_ZrF₂O_comes_clear": {"angle_from_the_normal_deg": 51, "kinetic_energy_of_its_sideways_motion_eV": 1.15, "kinetic_energy_of_its_rotation_and_vibration_eV": 0.98, "kinetic_energy_of_the_slab_eV": 3.98, "largest_move_of_an_atom_of_the_slab_Å": 2.96}}, "tests_of_the_method": {"The frozen removal energy in r²SCAN on a shifted 2×2 mesh": {"eV": 18.63, "difference_eV": 0.0, "difference_%": 0.0}}, "structure": {"about": "In Å, with atoms counted from 0.", "cell": [[11.97, 0.0, 0.0], [-4.981, 11.115, 0.0], [0.0, 0.0, 24.9]], "symbols": ["F", "F", "F", "F", "F", "F", "F", "F", "F", "F", "F", "F", "F", "F", "F", "F", "F", "F", "Zr", "Zr", "Zr", "O", "O", "O", "Zr", "Zr", "Zr", "Zr", "Zr", "Zr", "F", "F", "F", "Zr", "Zr", "Zr", "F", "F", "F", "O", "O", "O", "O", "O", "O", "O", "O", "O", "O", "O", "O", "O", "O", "O", "O", "O", "O", "Zr", "Zr", "Zr", "O", "O", "O", "Zr", "Zr", "Zr", "Zr", "Zr", "Zr", "O", "O", "O", "Zr", "Zr", "Zr", "O", "O", "O", "O", "O", "O", "O", "O", "O", "O", "O", "O", "O", "O", "O", "O", "O", "O", "F", "F", "F", "Zr", "Zr", "Zr", "F", "F", "F", "Zr", "Zr", "Zr", "Zr", "Zr", "Zr", "O", "O", "O", "Zr", "Zr", "Zr", "F", "F", "F", "F", "F", "F", "F", "F", "F", "F", "F", "F", "F", "F", "F", "F", "F", "F"], "positions": [[-1.879, 9.416, 2.0], [3.769, 5.708, 2.004], [9.416, 1.998, 2.005], [0.907, 5.067, 2.582], [7.224, 8.771, 2.582], [6.556, 1.361, 2.582], [2.499, 2.95, 2.812], [8.82, 6.657, 2.812], [3.168, 10.36, 2.813], [-0.054, 2.424, 2.918], [0.618, 9.832, 2.919], [6.268, 6.127, 2.92], [7.983, 3.722, 3.116], [1.662, 0.015, 3.116], [2.332, 7.427, 3.116], [5.018, 4.027, 3.456], [-0.633, 7.733, 3.457], [10.669, 0.321, 3.457], [-1.568, 9.925, 3.79], [9.733, 2.516, 3.792], [4.082, 6.22, 3.792], [-1.375, 4.358, 3.854], [4.276, 0.652, 3.855], [4.945, 8.062, 3.856], [0.73, 3.923, 4.081], [7.05, 7.628, 4.082], [6.382, 0.217, 4.083], [3.832, 2.529, 4.253], [-1.818, 6.235, 4.253], [4.502, 9.94, 4.254], [2.77, 4.612, 4.528], [-2.88, 8.319, 4.529], [8.421, 0.907, 4.529], [1.165, 7.793, 4.724], [6.815, 4.087, 4.724], [0.496, 0.382, 4.725], [1.828, 2.098, 4.913], [8.149, 5.802, 4.914], [2.499, 9.507, 4.915], [0.273, 5.912, 4.964], [5.924, 2.207, 4.965], [6.593, 9.616, 4.966], [-0.662, 2.122, 5.224], [0.008, 9.532, 5.225], [5.658, 5.827, 5.225], [8.57, 3.279, 5.473], [2.92, 6.984, 5.473], [-2.73, 10.69, 5.473], [4.519, 10.374, 6.207], [-1.801, 6.669, 6.206], [3.85, 2.964, 6.206], [1.004, 3.945, 6.524], [7.324, 7.65, 6.524], [6.655, 0.24, 6.524], [0.896, 7.701, 6.846], [6.547, 3.996, 6.846], [0.227, 0.291, 6.847], [5.557, 2.023, 7.133], [6.227, 9.432, 7.133], [-0.093, 5.728, 7.133], [4.92, 7.872, 7.328], [4.251, 0.462, 7.329], [-1.4, 4.168, 7.329], [0.384, 9.773, 7.35], [6.034, 6.068, 7.351], [-0.286, 2.363, 7.35], [8.606, 3.54, 7.556], [-2.695, 10.95, 7.556], [2.955, 7.245, 7.556], [-1.582, 9.147, 7.569], [9.718, 1.737, 7.569], [4.068, 5.441, 7.569], [8.419, 0.177, 7.763], [2.768, 3.882, 7.762], [-2.882, 7.587, 7.763], [2.446, 9.319, 8.055], [1.777, 1.909, 8.055], [8.097, 5.614, 8.056], [-3.982, 9.368, 8.378], [7.319, 1.958, 8.378], [1.668, 5.663, 8.378], [5.148, 10.347, 8.698], [4.479, 2.937, 8.697], [-1.171, 6.642, 8.697], [0.408, 10.025, 9.425], [-0.262, 2.615, 9.424], [6.058, 6.32, 9.425], [8.979, 3.786, 9.684], [2.659, 0.082, 9.684], [3.328, 7.491, 9.684], [3.072, 11.108, 9.926], [-3.247, 7.403, 9.927], [2.403, 3.698, 9.926], [0.18, 0.096, 9.996], [6.499, 3.802, 9.995], [0.849, 7.506, 9.995], [2.176, 9.232, 10.165], [7.826, 5.527, 10.166], [1.506, 1.822, 10.165], [6.226, 8.677, 10.385], [5.556, 1.267, 10.384], [-0.094, 4.973, 10.384], [5.165, 10.779, 10.645], [4.495, 3.368, 10.644], [-1.155, 7.074, 10.645], [-3.704, 9.382, 10.835], [7.596, 1.972, 10.834], [1.946, 5.677, 10.833], [9.704, 1.542, 11.049], [-1.597, 8.952, 11.049], [4.053, 5.247, 11.049], [-1.418, 3.389, 11.143], [4.901, 7.094, 11.144], [-0.749, 10.799, 11.144], [3.975, 9.285, 11.451], [3.305, 1.876, 11.451], [-2.345, 5.581, 11.451], [0.336, 2.183, 11.783], [1.005, 9.593, 11.784], [6.655, 5.888, 11.784], [8.402, 3.463, 12.008], [-2.899, 10.873, 12.009], [2.751, 7.168, 12.008], [6.517, 10.335, 12.082], [5.847, 2.925, 12.082], [0.198, 6.63, 12.082], [8.123, 8.218, 12.334], [7.452, 0.808, 12.333], [1.802, 4.513, 12.332], [5.228, 7.605, 12.941], [-1.091, 3.901, 12.94], [4.559, 0.197, 12.94]], "held_atoms": [0, 1, 2, 3, 4, 5, 6, 7, 8, 9, 10, 11, 12, 13, 14, 15, 16, 17, 18, 19, 20, 21, 22, 23, 24, 25, 26, 27, 28, 29, 30, 31, 32, 33, 34, 35, 36, 37, 38, 39, 40, 41, 42, 43, 44, 45, 46, 47], "kicked_atoms": [102, 123], "direction_of_the_kick": [0, 0, 1], "moves_of_over_0.2_Å_by_the_end_of_the_trial_at_17.5_eV": {"O 60": [0.07, -0.14, -0.17], "O 62": [0.05, -0.04, 0.27], "Zr 66": [0.05, -0.14, -0.14], "Zr 72": [0.16, -0.15, 0.05], "O 77": [0.25, -0.08, 0.07], "O 79": [0.03, -0.1, -0.24], "O 84": [0.04, -0.27, 0.18], "O 85": [0.09, -0.21, -0.1], "O 86": [0.2, 0.13, -0.05], "O 87": [-0.22, -0.45, 0.52], "O 89": [0.28, 0.25, 0.08], "O 92": [0.19, 0.08, -0.02], "F 93": [0.02, 0.23, 0.07], "F 94": [-0.03, 0.29, -0.43], "F 95": [0.12, -0.26, 0.18], "Zr 98": [0.23, -0.05, 0.05], "F 99": [-0.07, 0.14, -0.16], "F 100": [0.26, -0.07, 0.3], "F 101": [0.15, -0.23, 0.24], "Zr 102": [-3.07, 2.19, 7.17], "Zr 103": [0.22, 0.13, -0.04], "Zr 105": [-0.07, 0.2, -0.28], "Zr 106": [0.36, -0.35, 0.31], "Zr 107": [0.04, -0.17, 0.44], "O 108": [-2.16, 1.91, 6.31], "Zr 111": [0.15, -0.24, -0.24], "Zr 112": [0.23, 0.26, -0.02], "F 114": [-0.66, 2.47, 7.15], "F 115": [0.34, 0.01, 0.0], "F 116": [0.18, -0.13, -0.13], "F 117": [0.34, 0.45, 0.04], "F 118": [0.43, 0.44, 0.21], "F 119": [0.06, 0.3, 0.19], "F 120": [1.62, -2.25, -1.02], "F 121": [-0.19, 0.42, -0.31], "F 123": [-4.01, 1.86, 4.04], "F 124": [0.67, 0.32, -0.32], "F 125": [-0.13, -0.15, 0.18], "F 126": [-0.36, 0.67, -0.02], "F 127": [0.86, 0.3, 0.66], "F 128": [0.45, 0.2, 0.65], "F 129": [-0.51, 0.94, -0.46], "F 130": [-1.01, -0.89, -0.32], "F 131": [-0.21, -0.54, 0.1]}}, "run_times": ["r²SCAN relaxation in VASP (132 atoms): 714 s on 32 vCPUs (Intel Xeon).", "single point in VASP (r²SCAN), 7 runs (128 to 132 atoms): 193 to 1,909 s each on 32 vCPUs (AMD EPYC, Intel Xeon).", "single points of a free atom or molecule in VASP, in several spin states (r²SCAN), 4 runs (2 to 4 atoms): 152 to 307 s each on 16 vCPUs (AMD EPYC, Intel Xeon).", "a leg of a r²SCAN trajectory in VASP, 22 runs (132 atoms): 507 to 5,215 s each on 32 vCPUs (AMD EPYC, Intel Xeon).", "single points in VASP (r²SCAN, r²SCAN+rVV10, PBEsol, RPBE), 2 runs (130 to 132 atoms): 331 to 877 s each on 32 vCPUs (AMD EPYC, Intel Xeon).", "single points of a free atom or molecule in VASP, in several spin states (r²SCAN, r²SCAN+rVV10, PBEsol, RPBE) (2 atoms): 583 s on 16 vCPUs (AMD EPYC).", "r²SCAN single point in VASP, with Bader's charges by critic2 (132 atoms): 221 s on 32 vCPUs (Intel Xeon).", "single points in VASP (r²SCAN, HSE06), 2 runs (130 to 132 atoms): 1,382 to 3,303 s each on 32 vCPUs (Intel Xeon).", "single points of a free atom or molecule in VASP, in several spin states (r²SCAN, HSE06) (2 atoms): 766 s on 16 vCPUs (AMD EPYC)."]}